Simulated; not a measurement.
{"formula": "Cu3ZnCr8Se16", "space_group": "R3m", "property": "magnetic ground state among collinear orders", "method": {"name": "r²SCAN", "program": "dft", "known_error": "On metals of V to Ni other than oxides and halides in our tests, it told rightly whether a magnet has a net moment or is an antiferromagnet in 82 of 96, made strong magnets' net moments 14% too large on average, and gave moments to 13 of 22 that have no magnetic order. Its competing phases and elements may have used any of our builds. Put on one zero, their energies agreed within 0.13 meV per atom in nine of ten, but about one magnetic run in fifty ended in another state."}, "notes": ["The moments are spins alone, and a site's is that within a sphere whose radius is about 0.4 of its atom's shortest bond.", "A label such as Cu1 counts that element's sites, in the structure's order.", "The polarisation is averaged over about 0.1 eV.", "Moments that are too large can reverse the polarisation's sign, as they do in iron.", "In our tests r²SCAN made most magnetic metals' net moments too large, a few by over half. A weak moment can be several times too large, and even a large one may not be real.", "Without a U, r²SCAN can turn an insulating sulfide or selenide with moments into a metal, as r²SCAN did GaV₄S₈ in our tests, though most such metals had no gap in HSE06 either."], "caution": "Some of these results are doubtful; see the notes after them.", "values": {"magnetic_order": "ferromagnetic", "kind_of_order_is_decided_in_this_method": true, "net_moment_μB_per_formula_unit": 21.6, "magnetisation_T": 0.45, "site_moments_μB": {"Cu1": -0.16, "Cu2": -0.18, "Cu3": -0.17, "Cr1": 2.88, "Cr2": 2.89, "Cr3": 2.87, "Cr4": 2.88, "Se1": -0.15, "Se2": -0.15, "Se3": -0.13, "Se4": -0.15, "Se5": -0.12, "Se6": -0.16, "Se7": -0.15, "Se8": -0.15}, "spin_polarisation_at_fermi_level_percent": 64, "list_of_orders": [{"order": "parallel spins", "energy_meV_per_magnetic_atom": 0}, {"order": "spins opposed in none of the Cr2–Cr3 pairs at 3.65 Å, none of the Cr2–Cr4 pairs at 3.66 Å, none of the Cr1–Cr4 pairs at 3.66 Å and all of the Cr1–Cr3 pairs at 3.75 Å", "energy_meV_per_magnetic_atom": 15.0}, {"order": "spins opposed in none of the Cr2–Cr3 pairs at 3.65 Å, none of the Cr2–Cr4 pairs at 3.66 Å, all of the Cr1–Cr4 pairs at 3.66 Å and none of the Cr1–Cr3 pairs at 3.75 Å", "energy_meV_per_magnetic_atom": 16.8}, {"order": "spins opposed in all of the Cr2–Cr3 pairs at 3.65 Å, none of the Cr2–Cr4 pairs at 3.66 Å, none of the Cr1–Cr4 pairs at 3.66 Å and none of the Cr1–Cr3 pairs at 3.75 Å", "energy_meV_per_magnetic_atom": 25}]}, "structure": {"cell": {"a": 7.37, "c": 36.041}, "sites": [["Cu", "3a", 0, 0, 0], ["Cu", "3a", 0, 0, 0.1249], ["Cu", "3a", 0, 0, 0.5], ["Zn", "3a", 0, 0, 0.6249], ["Cr", "3a", 0, 0, 0.3134], ["Cr", "3a", 0, 0, 0.8121], ["Cr", "9b", 0.1654, 0.8346, 0.8949], ["Cr", "9b", 0.1657, 0.8343, 0.3964], ["Se", "3a", 0, 0, 0.1907], ["Se", "3a", 0, 0, 0.4341], ["Se", "3a", 0, 0, 0.6924], ["Se", "3a", 0, 0, 0.9336], ["Se", "9b", 0.1542, 0.8458, 0.269], ["Se", "9b", 0.1574, 0.8426, 0.7696], ["Se", "9b", 0.1762, 0.8238, 0.0223], ["Se", "9b", 0.1763, 0.8237, 0.5215]], "relaxed_in": "r²SCAN", "starting_structure": "a calculated one from the Materials Project"}, "ground_state": {"method": "r²SCAN", "program": "dft", "energy_above_hull_meV_per_atom": 3}, "notes_on_the_results": {"notes": ["By their coarse meshes of k-points, the list's energies can be several meV off.", "This is the lowest state found from 24 collinear starts. The list's distances and energies, per Cr, are from rougher runs with fewer k-points, on the structure relaxed from parallel spins. With the two compared states relaxed and with the full k-points, the best other state of short period (spins opposed in none of the Cr2–Cr3 pairs at 3.65 Å, none of Cr2–Cr4 at 3.66 Å, all of Cr1–Cr4 at 3.66 Å and all of Cr1–Cr3 at 3.75 Å) lies 24 meV per Cr higher. An order that turns over less often, as with two layers up and two down, or unevenly, as with one spin in four, lies closer to parallel spins, at +14.7 meV per Cr with the full k-points, but isn't counted as the best other state. At least one more order whose period is longer than the shortest in its direction lies closer too, and isn't counted either. The list leaves out further states, from +24 up.", "The ground state's Fermi level lies about 0.5 eV below a gap of about 0.5 eV, with 3 holes between them for every 28 atoms. It isn't a half-metal: the minority spin has a gap of 0.74 eV, but the Fermi level lies 0.28 eV below it."]}}